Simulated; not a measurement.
{"formula": "CeCu2NpO2S2", "space_group": "P4mm", "property": "Bader charges", "method": {"name": "r²SCAN, with Bader's analysis of the density", "program": "our DFT code", "known_error": "In our tests on over 100 crystals, our DFT code's and VASP's mean charges of an element differed by 0.01 e in the median, and by about 0.3 e at most, in perchlorates, where our DFT code's match a calculation with all the electrons."}, "notes": ["A Bader charge is not an oxidation state: in a salt it's usually smaller, and in an alloy it also counts how the atoms share the space.", "Our own script averages the atoms' charges, and gives any maximum of the density on a bond between two like atoms of a non-metal or metalloid to those atoms.", "The values leave out spin–orbit coupling.", "The remaining notes are on the crystal's structure and ground state.", "r²SCAN leaves the 4f electron of trivalent Ce at the Fermi level, which can make an insulator a metal. A partly filled 4f shell has several states in r²SCAN, and a calculation can end in one that is up to 0.1 eV per atom above the lowest.", "A partly filled 5f shell has several states in r²SCAN, and a calculation can end in one that is up to 0.1 eV per atom above the lowest, with another gap and another ranking of the magnetic orders.", "The ground state's moments on neptunium are the spins alone, without the orbital moments that spin–orbit coupling brings. The real moments on neptunium, and their order, may be quite different, or they may vanish.", "r²SCAN puts the filled 5f levels of neptunium too high and the empty ones too low, so the real gap may be much wider than r²SCAN's.", "r²SCAN can choose the wrong magnetic order, or give one to a crystal that really has none."], "caution": "The crystal's structure or ground state is in some doubt; see the notes after the results.", "values": {"mean_charges_e": {"Ce": 2.01, "Cu": 0.43, "Np": 2.04, "O": -1.32, "S": -1.13}, "mean_basin_volumes_Å3": {"Ce": 18.1, "Cu": 12.4, "Np": 18.9, "O": 12.0, "S": 21.8}}, "structure": {"cell": {"a": 3.917, "c": 8.438}, "sites": [["Ce", "1a", 0, 0, 0], ["Cu", "2c", 0.5, 0, 0.3548], ["Np", "1b", 0.5, 0.5, 0.6995], ["O", "2c", 0.5, 0, 0.8502], ["S", "1a", 0, 0, 0.5193], ["S", "1b", 0.5, 0.5, 0.1911]], "relaxed_in": "r²SCAN", "starting_structure": "a calculated one from the Open Quantum Materials Database"}, "ground_state": {"method": "r²SCAN", "program": "our DFT code", "energy_above_hull_meV_per_atom": 71, "magnetic_order": "ferromagnetic", "kind_of_order_is_decided_in_this_method": false}, "notes_on_the_results": {"notes": ["The remaining notes are on the crystal's structure and ground state.", "A distortion to a lower symmetry shifts atoms by up to 0.03 Å, which is averaged out in the structure that is given."]}, "run_times": {"this_property": ["Our DFT code, r²SCAN single point with Bader charges (16 atoms, 168 k-points, spin-polarised): 5.8 min on 16 vCPUs (Intel Xeon)."]}}